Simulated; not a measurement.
{"material": "amorphous SiO₂/largely crystalline HfO₂ with an oxide layer of 50% Gd and 50% Tm", "family": "dipole layers between amorphous silica and largely crystalline hafnia", "design": {"dopant": "Tm", "codopant": "Gd", "share": 50}, "added_cations_1e14_per_cm2": {"Gd": 3.63, "Tm": 3.63}, "method": "Learned potentials made this structure. NEP89 quenched the two films, and PET-MAD relaxed them, and then, with every mass set to 25 u, melted the middle of the stack at 5000 K, held it at 3200 K for 4.5 ps, cooled it to 1400 K in 9 ps and then to 100 K, and relaxed it. r²SCAN in VASP at 420 eV (PAW, Γ point, dipole correction) then relaxed it for up to 12 steps, towards 0.12 eV/Å. Atoms tagged 0 stayed where the potentials put them, and those tagged 2 moved as one body. A threshold shift is the vacuum step of a blank, which is the same stack with a layer of HfO₂, less this stack's. The learned potential is poor for open 4f shells, so it melted Y in place of Gd, and only the DFT relaxation tells the two apart. There Gd is trivalent, with its 4f electrons held in the core, so their levels are left out of the gap. The learned potential is poor for open 4f shells, so it melted Lu in place of Tm, and only the DFT relaxation tells the two apart. There Tm is trivalent, with its 4f electrons held in the core, so their levels are left out of the gap. Our DFT code has no PAW file of Eu, Gd or Yb with 4f in the core, so VASP calculated these cells. The undoped ones are our DFT code's.", "check_against_measurements": "This method missed its check: for six elements, differences between mean shifts were 0.32 V off, where 0.25 was allowed and predicting no change gives 0.44. That supports a large change's direction, and not its size. The other quantities are unchecked. Measured with Gd alone, in other stacks: about −0.35 V from a cap of unknown dose, though +0.11 V without the gate's silicon overlayer (Caraveo-Frescas et al., Applied Physics Letters, 2012). No measured shift was compared for Tm.", "limits": "There is no silicon channel, gate metal or fixed charge, and the layer was put at the interface by hand. The potentials have no explicit long-range electrostatics. PET-MAD's energies favour large dipoles more than r²SCAN's do, so it probably exaggerates differences between layers. The slab's free faces can set its gap. The melt's height is fixed by an assumed volume for each oxide, which the added thickness mostly repeats.", "note": "This is one small glass. Its step scatters from glass to glass by 0.6 to 1.2 V, depending on the layer, so only the mean of many is a prediction. A state's shares are of its weight inside VASP's PAW spheres, and another division would give other shares.", "caution": "Some of these results are doubtful; see the notes after them.", "zero_of_the_shifts": "The blank only adds HfO₂ to HfO₂, which should shift nothing, yet its vacuum step lies 0.26 ± 0.05 V from that of the stack with no layer, for an unknown cause. So the zero of these shifts is unsure by about that much, and those from the blank were mostly more negative than the measured ones.", "threshold_shift_of_all_cells_V": {"mean": -0.281, "standard_error": 0.082, "cells": 128, "mean_from_the_stack_with_no_layer": -0.016}, "r2SCAN": {"vacuum_step_hafnia_less_silica_eV": -2.517, "slab_gap_eV": 3.38, "highest_filled_state_shares": {"Si": 0.0, "O": 0.86, "Hf": 0.01, "Tm": 0.01, "Gd": 0.12}, "lowest_empty_state_shares": {"Si": 0.0, "O": 0.14, "Hf": 0.86, "Tm": 0.0, "Gd": 0.0}, "threshold_shift_V": 0.734, "largest_force_left_eV_per_angstrom": 0.232, "dopants": {"Gd": {"effective_coordination_number": 4.84, "oxygen_bond_angstrom": 2.257, "share_of_its_oxygens_on_Si": 0.5, "share_of_its_oxygens_on_Hf": 0.6}, "Tm": {"effective_coordination_number": 5.05, "oxygen_bond_angstrom": 2.185, "share_of_its_oxygens_on_Si": 0.42, "share_of_its_oxygens_on_Hf": 0.63}}, "Si_O_Si_bridges": 41, "oxygens_on_one_Si": 14, "O_O_bonds": 0}, "structure_from_the_learned_potentials": {"cell_angstrom": [10.5, 10.5, 29.0], "elements": "Si Si Si O O Si O Si O O O O O Si O Si O Si O O O Si O O Si O O O O O Si Si Si O Si Si O Si O O O O Si O Si O O O O O Si Si O O O Si Si O O O Si O O Si O O O O O O O O O O Hf O Hf Hf Hf O O Hf O O O O O O Hf Hf O Hf Hf O O Hf Hf O O Hf Hf Hf O O O Hf O Hf O Hf Hf O O O O O Hf O O Hf O O O O O O O O O O Hf O O O O O Hf O O Hf O O O Hf O Tm Gd O Gd O O Gd O O O O O O Gd O O Tm Tm Tm", "tags": "01111111100001010101110111110010001100111110011111000000000100001001011121112222112112211221212212122121211122121112112211112121121122212122222111111111111111111111", "positions_angstrom": [[6.223, 4.49, 6.43], [5.998, 4.427, 9.453], [9.534, 1.726, 10.553], [2.788, 1.664, 12.619], [9.114, 6.853, 12.856], [1.197, 5.63, 10.543], [1.104, 4.853, 9.119], [9.381, 7.468, 11.404], [10.292, 6.44, 10.549], [4.187, 0.811, 5.779], [7.568, 8.087, 5.881], [6.368, 3.982, 7.958], [7.666, 4.291, 5.682], [4.012, 6.096, 10.582], [9.73, 7.758, 7.362], [2.776, 0.08, 12.578], [4.166, 2.169, 7.973], [5.418, 0.234, 11.435], [9.373, 4.705, 7.616], [0.172, 0.683, 10.011], [8.427, 5.982, 16.013], [0.959, 10.404, 15.088], [4.89, 8.663, 6.234], [9.952, 10.239, 14.624], [6.292, 9.859, 15.589], [7.012, 5.648, 9.736], [7.902, 7.727, 10.71], [6.473, 9.835, 10.57], [3.679, 10.112, 8.073], [10.27, 10.38, 7.09], [7.36, 10.478, 9.303], [9.988, 9.17, 8.103], [6.169, 7.696, 6.69], [6.127, 0.39, 8.255], [6.673, 7.222, 9.802], [6.256, 2.953, 12.282], [9.416, 6.224, 5.332], [9.2, 7.764, 5.827], [9.717, 3.213, 9.907], [1.431, 4.687, 11.801], [5.189, 7.324, 10.602], [10.204, 8.879, 11.212], [0.801, 9.714, 10.322], [8.571, 9.499, 8.781], [10.389, 3.931, 8.629], [4.482, 5.037, 9.445], [8.097, 1.28, 9.88], [9.523, 1.709, 12.143], [2.514, 6.636, 10.33], [4.811, 9.828, 16.363], [9.216, 4.729, 5.986], [3.746, 9.859, 6.453], [6.428, 7.874, 8.313], [5.076, 3.48, 5.824], [2.205, 9.547, 5.912], [0.645, 10.102, 5.756], [0.906, 2.618, 6.087], [0.977, 9.071, 8.724], [0.717, 1.18, 5.284], [6.125, 3.423, 10.724], [3.995, 2.358, 6.353], [5.842, 6.102, 6.392], [2.51, 2.918, 5.961], [4.596, 0.791, 8.736], [4.475, 0.963, 10.319], [0.59, 2.769, 7.707], [10.373, 3.712, 5.41], [2.112, 9.878, 11.248], [10.183, 8.895, 5.061], [6.884, 0.794, 15.121], [4.384, 9.932, 12.433], [4.178, 5.508, 12.066], [9.831, 4.748, 22.117], [8.075, 3.354, 19.294], [1.041, 4.775, 18.613], [2.476, 6.31, 18.086], [1.082, 0.613, 22.41], [6.331, 8.521, 23.506], [2.827, 3.275, 23.509], [6.331, 9.995, 22.117], [4.702, 3.465, 19.731], [9.844, 2.16, 19.662], [6.33, 2.023, 21.924], [4.568, 6.492, 20.021], [5.853, 9.137, 19.116], [4.579, 1.978, 23.882], [1.081, 1.983, 23.882], [4.487, 0.916, 20.231], [6.414, 2.354, 19.824], [9.83, 3.277, 23.509], [2.832, 9.998, 22.123], [9.739, 7.129, 19.829], [6.328, 3.274, 23.508], [9.85, 5.868, 18.282], [1.081, 7.231, 23.882], [9.834, 8.526, 23.511], [2.585, 2.615, 16.245], [2.831, 2.025, 21.923], [2.708, 3.693, 18.024], [4.58, 0.611, 22.408], [4.578, 5.86, 22.402], [8.37, 4.414, 17.343], [6.334, 7.272, 21.92], [3.127, 9.033, 18.614], [8.076, 1.978, 23.88], [1.21, 10.176, 18.476], [8.343, 8.488, 19.556], [2.914, 2.362, 19.815], [8.082, 7.228, 23.875], [1.08, 5.864, 22.406], [4.613, 10.482, 18.316], [1.077, 4.425, 23.935], [6.79, 6.344, 18.115], [1.094, 3.379, 20.079], [3.327, 7.431, 14.185], [4.579, 4.419, 23.93], [6.717, 7.076, 16.059], [1.115, 6.063, 20.292], [9.837, 2.027, 21.925], [2.831, 8.524, 23.509], [2.588, 4.044, 15.0], [1.148, 0.841, 20.226], [4.389, 2.035, 16.143], [8.086, 0.969, 20.285], [8.079, 4.421, 23.931], [8.076, 6.084, 20.398], [9.833, 9.998, 22.122], [10.216, 3.362, 17.915], [6.446, 6.038, 14.308], [6.33, 4.745, 22.117], [2.68, 7.414, 19.729], [8.441, 3.348, 15.588], [4.582, 7.226, 23.875], [2.829, 7.275, 21.922], [9.841, 7.277, 21.923], [2.119, 9.993, 13.98], [8.079, 5.86, 22.404], [0.794, 8.499, 19.492], [2.828, 4.747, 22.12], [8.08, 0.61, 22.409], [4.583, 9.668, 23.934], [8.079, 9.67, 23.934], [1.083, 9.673, 23.939], [6.543, 7.377, 19.777], [6.305, 1.306, 12.243], [2.948, 3.798, 12.946], [8.914, 1.544, 14.138], [6.301, 1.158, 18.228], [3.183, 8.07, 16.072], [7.574, 3.412, 13.114], [1.127, 1.47, 15.507], [4.68, 5.127, 18.053], [9.89, 0.582, 18.308], [5.088, 3.295, 13.348], [4.816, 6.742, 16.564], [6.343, 3.994, 17.119], [6.193, 8.63, 14.545], [7.315, 9.09, 16.657], [5.033, 7.355, 13.102], [1.355, 9.532, 16.465], [2.747, 1.088, 18.178], [6.084, 2.863, 15.301], [7.901, 10.178, 18.447], [8.351, 5.269, 13.971]]}, "structure_after_r2SCAN": {"cell_angstrom": [10.5, 10.5, 29.0], "elements": "Si Si Si O O Si O Si O O O O O Si O Si O Si O O O Si O O Si O O O O O Si Si Si O Si Si O Si O O O O Si O Si O O O O O Si Si O O O Si Si O O O Si O O Si O O O O O O O O O O Hf O Hf Hf Hf O O Hf O O O O O O Hf Hf O Hf Hf O O Hf Hf O O Hf Hf Hf O O O Hf O Hf O Hf Hf O O O O O Hf O O Hf O O O O O O O O O O Hf O O O O O Hf O O Hf O O O Hf O Tm Gd O Gd O O Gd O O O O O O Gd O O Tm Tm Tm", "tags": "01111111100001010101110111110010001100111110011111000000000100001001011121112222112112211221212212122121211122121112112211112121121122212122222111111111111111111111", "positions_angstrom": [[6.223, 4.49, 6.43], [5.987, 4.465, 9.431], [9.557, 1.761, 10.491], [2.818, 1.764, 12.551], [9.222, 7.053, 12.797], [1.184, 5.736, 10.487], [1.1, 4.859, 9.127], [9.412, 7.615, 11.326], [10.306, 6.59, 10.449], [4.187, 0.811, 5.779], [7.568, 8.087, 5.881], [6.368, 3.982, 7.958], [7.666, 4.291, 5.682], [4.005, 6.183, 10.488], [9.73, 7.758, 7.362], [2.825, 0.177, 12.515], [4.166, 2.169, 7.973], [5.464, 0.315, 11.425], [9.373, 4.705, 7.616], [0.236, 0.777, 9.936], [8.608, 6.352, 15.801], [1.029, 10.69, 15.013], [4.89, 8.663, 6.234], [10.012, 10.468, 14.627], [6.447, 10.171, 15.321], [7.006, 5.674, 9.756], [7.898, 7.776, 10.695], [6.506, 9.886, 10.589], [3.679, 10.112, 8.073], [10.27, 10.38, 7.09], [7.372, 10.495, 9.287], [9.988, 9.17, 8.103], [6.169, 7.696, 6.69], [6.127, 0.39, 8.255], [6.684, 7.252, 9.783], [6.292, 3.038, 12.261], [9.416, 6.224, 5.332], [9.2, 7.764, 5.827], [9.685, 3.27, 9.906], [1.384, 4.849, 11.802], [5.181, 7.401, 10.524], [10.19, 9.035, 11.151], [0.836, 9.802, 10.269], [8.571, 9.499, 8.781], [10.389, 3.931, 8.629], [4.48, 5.102, 9.376], [8.124, 1.296, 9.849], [9.6, 1.776, 12.079], [2.51, 6.715, 10.245], [4.968, 10.19, 16.075], [9.216, 4.729, 5.986], [3.746, 9.859, 6.453], [6.428, 7.874, 8.313], [5.076, 3.48, 5.824], [2.205, 9.547, 5.912], [0.645, 10.102, 5.756], [0.906, 2.618, 6.087], [0.977, 9.071, 8.724], [0.717, 1.18, 5.284], [6.093, 3.471, 10.707], [3.995, 2.358, 6.353], [5.842, 6.102, 6.392], [2.51, 2.918, 5.961], [4.596, 0.791, 8.736], [4.493, 1.0, 10.313], [0.59, 2.769, 7.707], [10.373, 3.712, 5.41], [2.131, 9.948, 11.227], [10.183, 8.895, 5.061], [7.041, 1.14, 14.978], [4.412, 10.037, 12.421], [4.199, 5.594, 11.971], [10.018, 5.369, 21.796], [8.314, 3.917, 19.111], [1.229, 5.331, 18.341], [2.643, 6.885, 17.803], [1.269, 1.234, 22.089], [6.518, 9.143, 23.186], [3.014, 3.896, 23.188], [6.518, 10.616, 21.797], [4.867, 4.025, 19.51], [10.04, 2.712, 19.398], [6.517, 2.644, 21.604], [4.75, 7.082, 19.747], [6.039, 9.749, 18.76], [4.766, 2.6, 23.561], [1.267, 2.604, 23.561], [4.687, 1.505, 19.89], [6.59, 2.927, 19.481], [10.017, 3.898, 23.189], [3.019, 10.619, 21.803], [9.912, 7.686, 19.528], [6.514, 3.895, 23.188], [10.032, 6.39, 18.022], [1.268, 7.852, 23.562], [10.02, 9.147, 23.19], [2.685, 2.928, 16.124], [3.018, 2.647, 21.603], [2.874, 4.212, 17.759], [4.767, 1.233, 22.088], [4.765, 6.481, 22.082], [8.566, 4.874, 17.174], [6.52, 7.893, 21.599], [3.324, 9.643, 18.442], [8.263, 2.6, 23.56], [1.371, 10.692, 18.313], [8.54, 9.041, 19.189], [3.106, 2.94, 19.547], [8.268, 7.85, 23.555], [1.267, 6.486, 22.086], [4.76, 11.103, 17.917], [1.263, 5.047, 23.615], [6.932, 6.883, 17.858], [1.28, 3.955, 19.806], [3.367, 7.639, 13.96], [4.766, 5.041, 23.61], [6.924, 7.464, 15.806], [1.302, 6.618, 19.992], [10.023, 2.649, 21.605], [3.018, 9.145, 23.188], [2.698, 4.304, 14.846], [1.304, 1.429, 19.99], [4.516, 2.31, 16.178], [8.248, 1.538, 19.977], [8.266, 5.042, 23.611], [8.247, 6.694, 20.094], [10.02, 10.619, 21.802], [10.428, 3.884, 17.652], [6.585, 6.247, 14.171], [6.516, 5.366, 21.796], [2.862, 7.997, 19.449], [8.564, 3.701, 15.515], [4.769, 7.848, 23.555], [3.016, 7.896, 21.602], [10.028, 7.898, 21.602], [2.192, 10.15, 13.967], [8.266, 6.481, 22.084], [0.992, 9.043, 19.336], [3.014, 5.369, 21.8], [8.267, 1.231, 22.088], [4.77, 10.29, 23.613], [8.266, 10.291, 23.614], [1.27, 10.295, 23.618], [6.715, 8.008, 19.455], [6.332, 1.402, 12.22], [3.004, 3.915, 12.803], [9.103, 1.85, 14.087], [6.5, 1.726, 17.896], [3.258, 8.455, 15.802], [7.619, 3.551, 13.055], [1.225, 1.792, 15.312], [4.826, 5.67, 17.809], [10.085, 1.134, 18.064], [5.139, 3.415, 13.336], [5.002, 7.196, 16.243], [6.533, 4.396, 17.092], [6.392, 8.942, 14.269], [7.483, 9.452, 16.402], [5.126, 7.499, 12.955], [1.444, 9.912, 16.413], [2.83, 1.622, 17.96], [6.235, 3.182, 15.268], [8.071, 10.736, 18.095], [8.486, 5.445, 13.839]]}, "notes_on_the_results": {"known_limit": "Where our DFT code holds a lanthanide's 4f shell in the core, it uses pslibrary's PAW files with an added f projector. That projector was set by agreement with VASP, so a repeat in VASP isn't wholly independent. "}, "run_times": ["melt and quench of 2 cells with the learned potential PET-MAD, 64 runs (164 atoms): 3,252 to 5,712 s each on 4 vCPUs (AMD EPYC, Intel Xeon).", "r²SCAN relaxation in VASP, 128 runs (164 atoms): 1,380 to 11,804 s each on 16 vCPUs (AMD EPYC, Intel Xeon).", "HSE06 single point in VASP, 4 runs (164 atoms): 1,364 to 2,276 s each on 16 vCPUs (AMD EPYC)."]}